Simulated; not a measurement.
{"formula": "CuInSeS", "space_group": "Cc", "property": "band gap under pressure", "method": {"name": "r²SCAN, from cells of slightly less and more volume with the shape and atoms relaxed, at 0 K", "program": "dft", "known_error": "In our tests of r²SCAN on nine mostly stiff crystals without moments, the gap's dE/d ln V was on average 1.0 eV from the measured one and its dE/dP 7 meV per GPa, though a soft crystal's error per GPa can be many times that."}, "notes": ["The remaining notes are on the crystal's structure and ground state.", "r²SCAN puts Cu's and Ag's filled d levels too high, so such a compound's gap is typically 0.6 to 1.1 eV too narrow, and can close."], "structure": {"cell": {"a": 8.006, "b": 8.007, "c": 6.958, "beta": 125.06}, "sites": [["Cu", "4a", 0, 0.1088, 0], ["In", "4a", 0.0193, 0.3709, 0.4992], ["Se", "4a", 0.3713, 0.1419, 0.2489], ["S", "4a", 0.401, 0.3873, 0.7497]], "relaxed_in": "r²SCAN", "starting_structure": "a calculated one from the Open Quantum Materials Database"}, "values": {"gap_slope_with_pressure_meV_per_GPa": 37.8, "gap_slope_with_log_volume_eV": -2.53, "least_direct_gap_slope_with_log_volume_eV": -2.53, "hydrostatic_bulk_modulus_GPa": 67.0}, "ground_state": {"method": "r²SCAN", "program": "dft", "energy_above_hull_meV_per_atom": 2, "band_gap_eV": 0.25, "magnetic_order": "none"}, "notes_on_the_results": {"notes": ["With 1% less and more volume (steps of 0.01 in ln V), and the shape and atoms relaxed, the pressure changes by +0.69 and −0.65 GPa, which is a bulk modulus of 67.0 GPa. Each 1% of volume changes a by 0.35%, b by 0.34% and c by 0.31%, and the angles too.", "The r²SCAN gap changes by +26 meV when squeezed and by −25 meV when stretched, so dE/d ln V is −2.53 eV and dE/dP is 37.8 meV per GPa.", "The gap stays direct, so the least direct gap has nearly the same slope."]}, "run_times": {"this_property": ["r²SCAN relaxation in a fixed cell, 7 runs (8 atoms, 200 k-points): from 10 s (1 step) to 25 s (5 steps) on 16 vCPUs (AMD EPYC), summing to 2.1 min.", "r²SCAN single point with band energies, 3 runs (8 atoms, 128 k-points, bands at 173 k-points): 11 to 13 s each on 16 vCPUs (AMD EPYC), summing to 36 s.", "Together these used 44 vCPU-minutes."]}}